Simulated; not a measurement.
{"formula": "CaLa2Al9", "space_group": "R-3m", "property": "plasma frequency and Fermi velocity", "method": {"name": "r²SCAN", "program": "The DFT code and BoltzTraP2 26.3.1", "known_error": "In our tests on 28 metals, its plasma frequencies missed the measured ones by 13% in the median and were mostly too high, most of all in the magnets Fe and FeSn, at 1.7 and 2.6 times the measured."}, "notes": ["BoltzTraP2 interpolated the bands from 1794 irreducible k-points. The sums over the Fermi surface are at 300 K, without spin–orbit coupling. The plasma frequency is Drude's, unscreened. All electrons are taken to have one mean free path λ, which isn't calculated. Correlations that make electrons heavier are left out."], "structure": {"cell": {"a": 5.736, "c": 26.558}, "sites": [["Ca", "3a", 0, 0, 0], ["La", "6c", 0, 0, 0.1424], ["Al", "3b", 0, 0, 0.5], ["Al", "6c", 0, 0, 0.3356], ["Al", "18h", 0.163, 0.837, 0.2518]], "relaxed_in": "r²SCAN", "starting_structure": "a calculated one from the Alexandria database"}, "values": {"plasma_frequency_eV": 3.24, "rms_fermi_velocity_1e5_m_per_s": 4.16, "resistivity_times_mean_free_path_1e-16_ohm_m2": 21.2, "lowest_plasma_frequency_eV": 3.07, "highest_plasma_frequency_eV": 3.32, "resistivity_times_mean_free_path_along_best_axis_1e-16_ohm_m2": 20.6, "resistivity_times_mean_free_path_along_worst_axis_1e-16_ohm_m2": 22.8}, "ground_state": {"method": "r²SCAN", "program": "dft", "energy_above_hull_meV_per_atom": 66, "magnetic_order": "none"}, "notes_on_the_results": {"notes": ["The plasma frequency is 3.32 eV in the ab plane and 3.07 along c, with a root mean square of 3.24. On their own k-mesh, these sums have 0.49 states per eV and atom at the Fermi level.", "The resistivity times λ is 20.6 × 10⁻¹⁶ Ω m² in the ab plane and 22.8 along c, with a harmonic mean of 21.2."]}, "run_times": {"this_property": ["r²SCAN single point with band energies (12 atoms, 196 k-points, bands at 40 k-points): 13 s on 4 vCPUs (AMD EPYC).", "r²SCAN single point with band energies, 8 runs (12 atoms, 196 k-points): from 11 s (bands at 98 k-points) to 27 s (bands at 1,794 k-points) on 16 vCPUs (AMD EPYC), summing to 2.1 min.", "BoltzTraP2, band interpolation and Boltzmann transport, 5 runs (12 atoms, 7 bands): from 2 s (40 irreducible k-points) to 20 s (1,794 irreducible k-points) on 4 vCPUs (AMD EPYC), summing to 37 s.", "Together these used 36 vCPU-minutes."]}}